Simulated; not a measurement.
{"formula": "Li3VO4·6H2O", "space_group": "R3", "property": "dielectric response", "method": {"name": "r²SCAN perturbation theory, at 0 K", "program": "dft", "known_error": "In our tests against measurements, in r²SCAN, electronic permittivities under 5, in transition metals' compounds, were typically 10% off (4 crystals), and static ones under 20 were 4% off (85, mostly measured at room temperature), but no tested crystal was molecular or hydrogen-bonded."}, "notes": ["Harmonic stretches of bonds to H lie several per cent above the real ones.", "Any group that turns in the real crystal, and would add to the static permittivity, is held here in one orientation.", "The indices and the reflectance, at normal incidence, hold well below the gap and above the vibrations, and the polarisability is by Clausius and Mossotti's relation. A single permittivity is a mean over directions, and the single index and the reflectance follow from the mean electronic permittivity. The principal indices are listed lowest first, and the birefringence is their spread.", "Tensors have x along a and y in the plane of a and b, and a Born tensor is that of the atom at its site's listed position, with a row for each direction of the field. An element's sites are numbered in the structure's order.", "The listed frequencies are harmonic, at Γ and transverse, with each degenerate set given once. Stability away from Γ wasn't calculated.", "The static permittivity is for a cell that keeps its shape, so it leaves out any part from a piezoelectric strain.", "The remaining notes are on the crystal's structure and ground state.", "In a chromate or an alkali metal's vanadate, the gap in r²SCAN can be too wide, as four were by 15 to 23% in our tests."], "values": {"static_permittivity": 5.89, "electronic_permittivity": 2.46, "ionic_permittivity": 3.43, "refractive_index": 1.57, "principal_refractive_indices": [1.565, 1.568, 1.568], "birefringence": 0.003, "reflectance_below_the_gap": 0.049, "electronic_polarisability_Å3_per_formula_unit": 17.9, "static_permittivity_tensor": [[5.97, 0, 0], [0, 5.97, 0], [0, 0, 5.72]], "electronic_permittivity_tensor": [[2.46, 0, 0], [0, 2.46, 0], [0, 0, 2.45]], "born_charges_e": [{"site": "Li", "mean": 1.01, "tensor": [[0.93, 0, 0.06], [0, 1.04, -0.04], [0.08, -0.1, 1.05]]}, {"site": "V", "mean": 3.31, "tensor": [[3.3, -0.01, 0], [0.01, 3.3, 0], [0, 0, 3.32]]}, {"site": "O1", "mean": -1.85, "tensor": [[-1.18, 0.07, 0], [-0.07, -1.18, 0], [0, 0, -3.2]]}, {"site": "O2", "mean": -1.27, "tensor": [[-1.63, 0.14, 0.04], [0.36, -1.05, -0.08], [0.31, -0.29, -1.12]]}, {"site": "O3", "mean": -1.27, "tensor": [[-0.9, 0.13, 0.1], [-0.06, -1.51, 0.52], [0.04, 0.18, -1.39]]}, {"site": "O4", "mean": -1.8, "tensor": [[-2.88, -0.34, -0.8], [-0.29, -1.21, -0.14], [-0.65, -0.16, -1.31]]}, {"site": "H1", "mean": 0.74, "tensor": [[0.6, -0.47, -0.33], [-0.42, 0.86, 0.37], [-0.48, 0.67, 0.74]]}, {"site": "H2", "mean": 0.74, "tensor": [[0.31, -0.1, -0.01], [0.16, 1.6, -0.2], [-0.01, -0.11, 0.29]]}, {"site": "H3", "mean": 0.69, "tensor": [[1.58, 0.13, 0.25], [-0.21, 0.2, -0.09], [-0.02, -0.06, 0.27]]}, {"site": "H4", "mean": 0.69, "tensor": [[0.31, 0, -0.15], [0.01, 0.33, -0.65], [-0.07, -0.22, 1.43]]}], "infrared_active_frequencies_cm-1": [104, 117, 144, 154, 156, 192, 212, 230, 241, 261, 270, 285, 287, 289, 359, 368, 368, 411, 421, 425, 454, 480, 484, 723, 725, 758, 774, 798, 806, 848, 900, 901, 930, 932, 989, 1005, 1012, 1029, 1663, 1682, 1682, 1704, 3000, 3010, 3041, 3047, 3091, 3126, 3143, 3258], "permittivity_that_each_adds": [0.19, 0.05, 0.46, 0.31, 0.0, 0.08, 0.09, 0.01, 0.28, 0.16, 0.12, 0.05, 0.14, 0.0, 0.03, 0.04, 0.09, 0.07, 0.03, 0.12, 0.12, 0.0, 0.06, 0.02, 0.03, 0.05, 0.11, 0.32, 0.04, 0.01, 0.0, 0.01, 0.01, 0.0, 0.02, 0.0, 0.04, 0.03, 0.01, 0.0, 0.0, 0.01, 0.04, 0.04, 0.01, 0.07, 0.01, 0.02, 0.04, 0.0], "other_optical_frequencies_cm-1": [], "highest_polar_longitudinal_frequency_cm-1": 3259}, "structure": {"cell": {"a": 9.581, "c": 8.663}, "sites": [["Li", "9b", 0.0385, 0.8146, 0], ["V", "3a", 0, 0, 0.564], ["O", "3a", 0, 0, 0.3662], ["O", "9b", 0.0102, 0.7609, 0.2242], ["O", "9b", 0.1646, 0.4624, 0.6022], ["O", "9b", 0.1822, 0.0344, 0.6323], ["H", "9b", 0.0017, 0.8491, 0.2767], ["H", "9b", 0.0854, 0.3462, 0.618], ["H", "9b", 0.1191, 0.781, 0.2553], ["H", "9b", 0.1726, 0.4724, 0.4873]], "relaxed_in": "r²SCAN", "starting_structure": "a calculated one from the Materials Project"}, "ground_state": {"method": "r²SCAN", "program": "dft", "energy_above_hull_meV_per_atom": 5, "magnetic_order": "none"}, "notes_on_the_results": {"notes": ["Of the 3.43 that the ions add to the mean permittivity, 0.46 comes from the vibration at 144 cm⁻¹ (kinetic energy 70% O, 13% Li and 12% V), 0.32 from that at 798 cm⁻¹ (45% O, 34% H and 21% V) and 0.31 from that at 154 cm⁻¹ (71% O and 15% Li). The lowest vibration that adds 0.1 or more is at 104 cm⁻¹ (87% O), and adds 0.19. The polar vibrations' mean frequency, weighted by what each adds and taken over inverse squares, is 212 cm⁻¹.", "The lowest optical vibration's kinetic energy is 87% O, and the highest one's 96% H."]}, "run_times": {"this_property": ["r²SCAN DFPT Γ-point phonons, permittivity and Born charges with their ground state (26 atoms, 54 k-points, further k-points of its own for the field's response): 21 s on 16 vCPUs (AMD EPYC)."]}}